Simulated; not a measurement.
{"formula": "Sr3Pt2Au2Ge4", "space_group": "Immm", "property": "electric field gradients and quadrupole couplings", "method": {"name": "r²SCAN", "program": "dft", "known_error": "These runs use's own PAW data, which differ from the ground state's."}, "notes": ["The gradients are for atoms at rest. Vzz is the tensor's principal value of largest size. A coupling is the size of eQVzz/h, for the isotope's tabulated quadrupole moment Q (Stone, IAEA, INDC(NDS)-0833, 2021). A site's number counts its element's sites in the structure's order.", "Spin–orbit coupling is left out, which can move the gradients at and beside Pt and Au. In our tests it moved some heavy elements' by next to nothing, and Bi's in Bi₂Se₃ by over half.", "We haven't compared a gradient at Pt with measurement, so the known error doesn't cover it."], "caution": "Some of these results are doubtful; see the notes after them.", "values": {"sites": {"Sr1": {"Vzz_1e21_V_per_m2": 1.34, "asymmetry": 0.66, "isotope": "87Sr", "quadrupole_coupling_size_MHz": 9.87, "highest_NQR_line_MHz": 1.58}, "Sr2": {"Vzz_1e21_V_per_m2": -1.68, "asymmetry": 0.46, "isotope": "87Sr", "quadrupole_coupling_size_MHz": 12.4, "highest_NQR_line_MHz": 2.03}, "Pt": {"Vzz_1e21_V_per_m2": 11.4, "asymmetry": 0.07}, "Au": {"Vzz_1e21_V_per_m2": 35.9, "asymmetry": 0.31, "Vzz_axis": "along a", "isotope": "197Au", "quadrupole_coupling_size_MHz": 474, "highest_NQR_line_MHz": 241}, "Ge1": {"Vzz_1e21_V_per_m2": 3.71, "asymmetry": 0.6, "isotope": "73Ge", "quadrupole_coupling_size_MHz": 17.6, "highest_NQR_line_MHz": 2.84}, "Ge2": {"Vzz_1e21_V_per_m2": -1.9, "asymmetry": 0.96, "isotope": "73Ge", "quadrupole_coupling_size_MHz": 9.01, "highest_NQR_line_MHz": 1.38}}}, "structure": {"cell": {"a": 4.498, "b": 4.469, "c": 24.913}, "sites": [["Sr", "2a", 0, 0, 0], ["Sr", "4j", 0.5, 0, 0.3512], ["Pt", "4i", 0, 0, 0.2481], ["Au", "4j", 0.5, 0, 0.0991], ["Ge", "4i", 0, 0, 0.4504], ["Ge", "4j", 0.5, 0, 0.2029]], "relaxed_in": "r²SCAN", "starting_structure": "a calculated one from the Open Quantum Materials Database"}, "ground_state": {"method": "r²SCAN", "program": "dft", "energy_above_hull_meV_per_atom": 15, "magnetic_order": "none"}, "notes_on_the_results": {"notes": ["By Löwdin's projections in the DFT code, Au's d orbitals hold 9.61 electrons, and dxy + dx²−y² − (dxz + dyz)/2 − dz² is −0.06, with z along the axis of Vzz. These counts move charge from anions to cations, so they compare only between sites with like neighbours, and to about 0.03 electron. A positive imbalance makes Vzz more positive, but uneven p orbitals, which aren't counted, often outweigh it.", "The gradient at Pt is what is left of large parts that cancel.", "The gradient at Au is less sure than the known error says. Those of linear gold(I) were 11 to 38% too small, and those of square-planar gold(III) up to 1.9 mm/s off, most of all where the measured one is near zero.", "At Sr1, Sr2, Pt, Ge1 and Ge2, a coarser mesh of k-points may change the gradient by up to a quarter, or by 0.04 × 10²¹ V/m² where it is small.", "Where the asymmetry is near 1, Vzz's sign and axis say little."]}, "run_times": {"this_property": ["r²SCAN single point with electric field gradients (11 atoms, 800 k-points): 2.1 min on 4 vCPUs (Intel Xeon).", "r²SCAN single point with electric field gradients on a coarser k-mesh as a check (11 atoms, 432 k-points): 25 s on 4 vCPUs (Intel Xeon).", "r²SCAN single point (11 atoms, 432 k-points): 20 s on 16 vCPUs (AMD EPYC).", "Together these used 15 vCPU-minutes."]}}